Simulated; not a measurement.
{"formula": "PtCuZn", "space_group": "P3m1", "property": "optical response and colour of a metal", "method": {"name": "r²SCAN", "program": "dft", "known_error": "In our tests on 21 metals, its reflectance near 633 nm missed the measured one by 4 percentage points in the median, but by 19 to 28 in copper, TiN and AuAl₂, and in an earlier test by 38 in VN."}, "notes": ["The spectrum is that of independent particles, without local fields or spin–orbit coupling. The free electrons' damping isn't calculated, but taken as 0.1 eV. The transitions between bands are smeared by 0.1 eV, and their lifetimes, which would smooth peaks and dips, are left out.", "A reflectance is a flat surface's at normal incidence, and the colour is that of its mirror reflection in daylight. They and ε are means over polarisations. The film is free-standing and has that mean ε, and the sunlight is AM1.5G. The sphere is far smaller than the wavelength, and a value for a range is a mean over photon energy.", "r²SCAN puts the filled d bands of Cu too high, so any transitions from them begin too low, in a true metal by some tenths of an eV.", "The lowest plasmon is taken as the first energy at which ε₁ rises through zero with an ε₂ under 2, or under 5 if that zero is sharp. The strongest peak of energy loss can lie far higher. Over 8 eV ε₁ often grazes zero, so the plasmon can be many eV wide, and another zero could have counted. Its energy hasn't been tested against measurement."], "structure": {"cell": {"a": 4.115, "c": 2.741}, "sites": [["Pt", "1a", 0, 0, 0], ["Cu", "1b", "1/3", "2/3", 0.4645], ["Zn", "1c", "2/3", "1/3", 0.5426]], "relaxed_in": "r²SCAN", "starting_structure": "a calculated one from the Alexandria database"}, "values": {"unscreened_plasma_energy_of_free_electrons_eV": 6.74, "least_unscreened_plasma_energy_over_polarisations_eV": 5.62, "polarisation_of_plasmon_and_onset": "across c", "lowest_plasmon_eV": 14.27, "interband_onset_eV": null, "reflectance_percent": {"450 nm": 55, "550 nm": 61, "633 nm": 61, "650 nm": 61}, "permittivity_at_633_nm": {"ε1": -7.3, "ε2": 18}, "interband_ε2": {"0.5 eV": 4.6, "0.75 eV": 6.6, "1 eV": 23, "1.25 eV": 21, "1.5 eV": 21, "2 eV": 17, "3 eV": 8.6, "5 eV": 7.1}, "plasmonic_quality_−ε1/ε2_at_633_nm": 0.41, "colour_CIELAB": {"L*": 82, "a*": -1, "b*": 5, "C*": 5}, "sunlight_absorbed_by_an_opaque_piece_percent": 36, "daylight_through_a_10_nm_film_percent": 28, "width_of_hyperbolic_range_eV": 0.0, "absorption_of_a_small_sphere_in_water_um2_per_um3": {"400 to 700 nm": 20, "700 to 1350 nm": 5.7}, "mean_interband_ε2_from_800_to_2500_nm": 16}, "ground_state": {"method": "r²SCAN", "program": "dft", "energy_above_hull_meV_per_atom": 86, "magnetic_order": "none"}, "notes_on_the_results": {"notes": ["The free electrons' plasma energy is 6.74 eV (7.2 across c and 5.6 along c). The plasmon is given for light polarised across c, where the crystal conducts best. That polarisation's ε₁ first rises through zero at 4.52 eV, but with an ε₂ of 5.7 that is too damped to count as a plasmon. The lowest zero that is sharp, or has little loss, is the plasmon at 14.27 eV.", "Up to 8 eV, the mean ε₂ of the transitions between bands has local peaks of 23 at 1.1 eV and 7.6 at 5.4 eV. For light polarised across c, the ε₂ of the transitions between bands is already over 1 at 0.3 eV, the lowest energy that is looked at, so no onset is given. A clear window, in which it stays under 1 just above the plasmon, is looked for only where the plasmon lies under 5 eV.", "At 633 nm, by axis, ε is −12 + 19i across c and 2.2 + 16i along c. Depending on the polarisation, it reflects 67% across c and 48% along c, a contrast of 19 points.", "The absorption of a small sphere of it in water has no strong, clear peak between 0.5 and 5 eV, but rises to 51 μm² per μm³ by 5 eV. The sphere's plasmon needs ε₁ near −3.5 and a small ε₂.", "From 1.11 eV to 2.74 eV, ε₁ is negative for one polarisation and positive for another, and that is the widest of several such stretches. But to count as hyperbolic it has to be larger in size than ε₂ in both, and no such range is 0.05 eV wide. Within that stretch it comes nearest at 1.40 eV, where ε is −15 + 25i across c and 6.9 + 16i along c."]}, "run_times": {"this_property": ["r²SCAN single point with independent-particle optics (3 atoms, 1,728 k-points, 45 bands, k·p interpolation between the k-points): 56 s on 4 vCPUs (Intel Xeon)."]}}